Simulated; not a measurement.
{"formula": "CdO2", "space_group": "Pa-3", "property": "relaxed structure and formation energy", "method": {"name": "r²SCAN", "program": "dft", "known_error": "On oxides and halides in our tests, it missed measured formation enthalpies by 0.07 eV per atom and volumes by 1% on average. Its competing phases and elements may have used one too. Put on one zero, their energies agreed within 0.13 meV per atom in nine of ten, but about one magnetic run in fifty ended in another state."}, "notes": ["A learned potential took the relaxation's first steps, and DFT finished it. No distortion of lower symmetry was looked for, except any that an order of spins or orbitals brings, so the crystal may be unstable against one.", "The hull is built from a list of measured and predicted phases of these elements, in the same method. Most of those were relaxed by a learned potential and then loosely by DFT, which in a few left the potential's cell as it was.", "The formation energy is relative to hcp Cd and O₂ molecules.", "The gap of an oxide of Zn, Cd, In or tetravalent Sn in r²SCAN is often half the real one."], "values": {"formation_energy_eV_per_atom": -0.67, "energy_above_hull_meV_per_atom": 177, "cohesive_energy_eV_per_atom": 2.92, "band_gap_eV": 1.9, "gap_is_direct": false, "least_direct_gap_eV": 1.95, "density_g_per_cm3": 6.39, "volume_Å3_per_atom": 12.5, "magnetic_order": "none", "dimensions_of_bonding": 3, "is_polar": false, "nearest_neighbours_Å": {"O–O": 1.49, "Cd–O": 2.31}, "neighbours": {"Cd": "6 O at 2.31 Å [CdO₆ octahedron]", "O": "1 O at 1.49 Å and 3 Cd at 2.31 Å"}, "shortest_distances_of_other_pairs_Å": {"Cd–Cd": 3.76}, "lowest_mixture_of_other_formulas": [{"formula": "CdO", "space_group": "Fm-3m", "share_of_atoms": 0.667, "formation_energy_eV_per_atom": -1.257, "structure_is_from": "the Materials Project"}, {"formula": "O2", "space_group": "C2/m", "share_of_atoms": 0.333, "formation_energy_eV_per_atom": -0.028, "structure_is_from": "the Materials Project"}], "energy_above_that_mixture_meV_per_atom": 177}, "structure": {"cell": {"a": 5.314}, "sites": [["Cd", "4a", 0, 0, 0], ["O", "8c", 0.4193, 0.4193, 0.4193]], "relaxed_in": "r²SCAN", "before_relaxation": {"source": "a calculated one from the Materials Project", "space_group": "Pa-3", "cell": {"a": 5.405}, "sites": [["Cd", "4a", 0, 0, 0], ["O", "8c", 0.4197, 0.4197, 0.4197]]}}, "notes_on_the_results": {"notes": ["Through its 6 O, Cd shares corners with 12 Cd (Cd–O–Cd 109°).", "Learned potentials relaxed some other structures of this formula and put them higher, and DFT didn't calculate them. The nearest are in space groups Immm and P-3m1, and are estimated to lie about 115 and 565 meV per atom higher.", "The relaxed crystal is itself among the listed phases, one from the Materials Project, and the Materials Project or the COD lists a sample in its space group.", "No moments survive from a start with parallel spins.", "The band gap is indirect, from Γ to a point near k = (0.14, 0.14, 0.03). At their nearest, the two edges' k-points lie 0.23 Å⁻¹ apart. The least direct gap lies at a point near k = (0.17, 0, 0). Here k is in the reciprocal axes of the conventional cell."]}, "run_times": {"relaxation_and_ground_state": ["r²SCAN single point, 2 runs (12 atoms): 6 s (54 k-points, spin-polarised) and 7 s (250 k-points) on 4 vCPUs.", "r²SCAN relaxation (12 atoms, 54 k-points, 4 steps): 6 s on 4 vCPUs (AMD EPYC 9R45).", "r²SCAN single point with band energies, 2 runs (12 atoms, 54 k-points): 7 s (bands at 36 k-points) and 7 s (bands at 19 k-points) on 4 vCPUs (Intel Xeon 6975P-C).", "Together these used 2.2 vCPU-minutes."]}}